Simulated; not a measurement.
{"material": "amorphous Sn₇₁Ga₂₁In₈ oxide", "family": "amorphous oxide semiconductors", "design": {"base": "Sn", "second": "Ga", "second_percent": 21, "third": "In", "third_percent": 8, "fourth": null, "fourth_percent": 0}, "nominal_atomic_percent": {"Ga": 7.36, "In": 2.8, "O": 64.97, "Sn": 24.87}, "method": "One cell of this glass, which learned potentials quenched from the melt and DFT then relaxed. One cell's values scatter about the glass's. Springs kept the hot anions from pairing. So fast a quench leaves more disorder than a real glass has, and the composition may really crystallise or unmix. VASP then calculated the cells in r²SCAN+rVV10 at one k-point, without spin. A cell counts as relaxed if no force is over 0.15 eV/Å. A learned potential proposes how the ions follow a strain or a field, and directions in which it slides are pinned. That can leave one cell's modulus a fifth too high. The moduli are Voigt's averages, an upper bound. Neighbours are counted within 1.32 times the cation's usual distance to its three nearest anions, and their means are over the cations. The mean bond length averages each kind of bond's median. The formation energy is from the elements' crystals and molecules, whose runs had their own cutoff and k-meshes, with no correction. The electrons' responses are plain r²SCAN's. ε∞ is from our DFT code, by perturbation theory on a 3×3×3 mesh, with the cells as VASP had relaxed them. The ions' part of κ is VASP's, with Born charges from a finite field at one k-point. The spectrum is VASP's, of independent electrons on a 3×3×3 mesh, with the empty bands raised by HSE06's shift. Tauc's line is fitted where α is 30,000 to 200,000 per cm, and no gap is given where it ends well below the cells' lowest transitions. The index is at 633 nm, from our DFT code's ε∞, with that spectrum's dispersion.", "check_against_measurements": {"summary": "Against measurements on dense films and bulk glasses of oxides and oxynitrides, this method's mean error, and its root-mean-square error in a change, were: density 1% low and 5% (45 cases); Young's modulus 18% low and 21% (29 cases); index 1% high and 3% (34 cases); dielectric constant κ 3% low and 37% (76 cases); Tauc gap 13% low and 23% (31 cases, and 1 with no value). Over amorphous materials of all sorts, they were 1% high and 2% for 50 bond lengths, and 1% high and 13% for 53 coordination numbers. No formation energy or thermal conductivity was compared. Those cases had ε∞ from VASP's finite field at one k-point, so the index and κ with our DFT code's ε∞ haven't been compared with measurements.", "properties": {"density": {"bar": "met", "least_change_taken_as_resolved": "12%"}, "Young's modulus": {"bar": "missed, with an error in a change of 21% (23% among films), against a bar of 11% and 64% for predicting no change", "least_change_taken_as_resolved": "26%"}, "refractive index": {"bar": "missed, with an error in a change of 4.1% among films, against a bar of 3.5% and 19% for predicting no change", "least_change_taken_as_resolved": "7%"}, "dielectric constant κ": {"bar": "missed, with an error in a change of 37% (45% among films), against a bar of 15% and 90% for predicting no change", "least_change_taken_as_resolved": "57%"}, "mean bond length": {"bar": "missed, with an error in a change of 2.7% among films, against a bar of 2% and 22% for predicting no change", "least_change_taken_as_resolved": "4%"}, "mean coordination number": {"bar": "missed, with an error in a change of 13% (15% among films), against a bar of 10% and 69% for predicting no change", "least_change_taken_as_resolved": "17%"}}}, "atoms_in_the_cell": {"Ga": 7, "In": 3, "O": 63, "Sn": 24}, "density_g_per_cm3": 6.52, "youngs_modulus_gpa": 131.696, "mean_coordination": 5.647, "mean_bond_length_angstrom": 2.048, "formation_energy_ev_per_atom": -1.796, "static_dielectric_constant": 14.649, "refractive_index": 2.133, "bulk_modulus_gpa": 123.198, "shear_modulus_gpa": 49.816, "electronic_dielectric_constant": 4.322, "hse06_gap_between_levels_at_gamma_ev": 2.358, "failures": [], "structure_from_the_learned_potential": {"cubic_cell_side_angstrom": 10.614, "positions_angstrom": {"Ga": [[10.014, 7.62, 2.733], [6.313, 1.289, 7.103], [7.861, 9.472, 5.132], [7.062, 8.49, 2.147], [4.003, 5.237, 6.367], [7.478, 0.792, 2.675], [0.831, 3.439, 6.293]], "In": [[2.623, 4.603, 3.518], [6.0, 8.309, 7.445], [9.317, 1.273, 6.561]], "O": [[8.58, 7.568, 1.555], [4.224, 0.473, 0.681], [9.548, 6.391, 9.608], [7.448, 10.214, 1.275], [1.021, 4.684, 4.831], [3.567, 3.235, 0.122], [3.158, 3.781, 7.448], [3.861, 6.212, 3.128], [8.481, 8.768, 9.721], [6.046, 7.625, 0.8], [6.816, 6.676, 8.564], [7.833, 1.045, 8.082], [4.845, 1.269, 8.212], [2.409, 0.752, 8.427], [3.243, 0.126, 3.48], [6.511, 6.873, 3.19], [3.745, 6.211, 7.998], [4.648, 8.524, 4.846], [8.436, 3.948, 8.862], [3.975, 6.016, 0.24], [3.981, 8.889, 7.822], [7.282, 7.877, 5.844], [3.017, 8.359, 2.141], [2.177, 9.119, 5.767], [0.517, 4.998, 7.286], [0.873, 10.534, 2.514], [8.514, 5.503, 6.406], [9.158, 9.832, 6.414], [6.534, 1.938, 0.043], [0.255, 2.836, 2.918], [7.404, 4.209, 4.046], [0.158, 2.381, 7.921], [5.241, 3.936, 2.391], [9.307, 8.945, 3.934], [9.296, 6.19, 3.966], [1.636, 5.307, 1.729], [5.583, 4.105, 8.86], [5.686, 1.499, 3.089], [2.729, 2.67, 2.558], [1.66, 4.422, 9.746], [10.093, 3.797, 0.288], [0.276, 7.641, 6.74], [6.014, 9.687, 9.209], [7.155, 5.077, 0.617], [1.549, 7.224, 9.234], [4.088, 4.056, 4.919], [2.065, 2.285, 5.54], [9.239, 1.283, 10.263], [2.796, 6.513, 5.705], [0.266, 0.599, 5.119], [8.147, 1.3, 4.365], [1.476, 1.454, 0.389], [6.736, 9.731, 3.567], [4.68, 1.509, 5.529], [5.841, 5.62, 6.155], [0.228, 9.833, 8.701], [6.645, 2.984, 6.377], [6.343, 10.288, 6.121], [8.169, 2.472, 2.053], [0.493, 7.91, 1.03], [0.901, 7.6, 3.964], [9.701, 3.108, 5.666], [2.666, 9.244, 10.388]], "Sn": [[0.507, 1.027, 9.359], [5.428, 5.872, 1.78], [8.129, 3.192, 0.166], [3.725, 4.637, 9.293], [4.888, 2.298, 1.243], [1.502, 1.377, 3.747], [0.198, 9.232, 5.324], [10.382, 4.629, 9.066], [3.326, 1.858, 7.029], [9.077, 3.04, 3.771], [2.39, 7.695, 7.373], [4.973, 10.409, 4.477], [7.648, 0.056, 9.907], [4.05, 10.297, 9.311], [2.532, 10.247, 1.518], [5.753, 3.109, 4.467], [10.434, 8.218, 9.718], [6.988, 4.777, 7.655], [7.37, 6.158, 4.823], [2.317, 7.064, 0.686], [7.678, 6.895, 10.367], [10.407, 6.035, 5.649], [1.467, 3.402, 0.969], [2.97, 7.816, 4.124]]}}, "structure_relaxed_by_dft": {"cubic_cell_side_angstrom": 10.61, "positions_angstrom": {"Ga": [[10.018, 7.616, 2.719], [6.312, 1.291, 7.112], [7.856, 9.47, 5.14], [7.064, 8.482, 2.146], [3.998, 5.24, 6.363], [7.485, 0.792, 2.677], [0.866, 3.455, 6.309]], "In": [[2.625, 4.603, 3.521], [5.997, 8.299, 7.457], [9.315, 1.283, 6.551]], "O": [[8.577, 7.545, 1.545], [4.223, 0.468, 0.688], [9.548, 6.369, 9.591], [7.462, 10.202, 1.273], [1.028, 4.694, 4.831], [3.564, 3.232, 0.116], [3.113, 3.777, 7.443], [3.863, 6.212, 3.124], [8.476, 8.757, 9.705], [6.04, 7.617, 0.791], [6.807, 6.66, 8.562], [7.842, 1.035, 8.08], [4.84, 1.277, 8.222], [2.399, 0.756, 8.428], [3.248, 0.125, 3.472], [6.51, 6.869, 3.191], [3.743, 6.216, 7.995], [4.643, 8.526, 4.843], [8.415, 3.938, 8.863], [3.971, 6.013, 0.237], [3.979, 8.897, 7.811], [7.28, 7.872, 5.854], [3.015, 8.355, 2.127], [2.174, 9.134, 5.77], [0.528, 5.021, 7.295], [0.87, 10.516, 2.515], [8.515, 5.497, 6.412], [9.164, 9.832, 6.421], [6.527, 1.931, 0.057], [0.268, 2.835, 2.919], [7.409, 4.213, 4.046], [0.156, 2.421, 7.952], [5.256, 3.937, 2.39], [9.295, 8.947, 3.923], [9.298, 6.19, 3.966], [1.627, 5.314, 1.735], [5.551, 4.086, 8.822], [5.688, 1.501, 3.099], [2.743, 2.668, 2.549], [1.651, 4.442, 9.757], [10.086, 3.788, 0.297], [0.268, 7.644, 6.735], [6.011, 9.681, 9.211], [7.15, 5.065, 0.616], [1.548, 7.224, 9.22], [4.09, 4.048, 4.919], [2.068, 2.271, 5.538], [9.24, 1.277, 10.268], [2.795, 6.522, 5.696], [0.266, 0.601, 5.107], [8.155, 1.311, 4.378], [1.478, 1.455, 0.398], [6.728, 9.731, 3.566], [4.672, 1.505, 5.535], [5.841, 5.612, 6.142], [0.231, 9.829, 8.7], [6.653, 2.983, 6.372], [6.334, 10.28, 6.127], [8.18, 2.473, 2.063], [0.484, 7.914, 1.016], [0.906, 7.614, 3.948], [9.717, 3.118, 5.67], [2.664, 9.239, 10.371]], "Sn": [[0.503, 1.028, 9.364], [5.422, 5.871, 1.778], [8.121, 3.188, 0.175], [3.706, 4.638, 9.287], [4.874, 2.299, 1.249], [1.51, 1.374, 3.741], [0.196, 9.23, 5.313], [10.369, 4.592, 9.054], [3.322, 1.853, 7.033], [9.087, 3.055, 3.776], [2.388, 7.702, 7.363], [4.974, 10.409, 4.475], [7.651, 0.052, 9.903], [4.051, 10.296, 9.31], [2.527, 10.24, 1.508], [5.757, 3.111, 4.466], [10.423, 8.2, 9.691], [6.98, 4.764, 7.648], [7.37, 6.159, 4.824], [2.306, 7.054, 0.68], [7.679, 6.879, 10.357], [10.397, 6.026, 5.66], [1.457, 3.408, 0.974], [2.968, 7.821, 4.113]]}}, "run_times": ["melt and quench on the learned potential PET-MAD-S 1.6, 6 runs (97 to 100 atoms): 8,906 to 14,450 s each on 4 vCPUs (AMD EPYC).", "r²SCAN response to a field in our DFT code, 4 runs (97 to 100 atoms): 24 to 29 s each on one H100."]}